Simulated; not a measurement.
{"formula": "Rb3Sc2USe6", "space_group": "C2/m", "property": "relaxed structure and formation energy", "method": {"name": "r²SCAN+rVV10", "program": "dft", "known_error": "On compounds of Pa to Cm in our tests, with or without rVV10, it missed over 50 measured formation enthalpies by 0.07 to 0.08 eV per atom and 147 volumes by 2.2% on average. Its competing phases and elements may have used any of our builds. Put on one zero, their energies agreed within 0.13 meV per atom in nine of ten, but about one magnetic run in fifty ended in another state."}, "notes": ["A learned potential took the relaxation's first steps, and DFT finished it. No distortion of lower symmetry was looked for, except any that an order of spins or orbitals brings, so the crystal may be unstable against one.", "The hull is built from a list of measured and predicted phases of these elements, in the same method. Most of those were relaxed by a learned potential and then loosely by DFT, which in a few left the potential's cell as it was.", "In our tests the cohesive energies of 22 transition metals missed by 0.4 eV per atom on average, and a compound carries its elements' errors in proportion.", "In our tests the cohesive energies of Th to Cm missed by up to 1 eV per atom.", "A label such as Rb1 counts that element's sites, in the structure's order.", "The formation energy is relative to bcc Rb, hcp Sc (ferromagnetic in r²SCAN+rVV10, unlike the real metal; the moments lower that metal by about 40 meV per Sc atom), α-U and trigonal Se.", "Our list of phases has no other structure of this formula, so none was compared.", "A partly filled 5f shell has several states in r²SCAN, and a calculation can end in one that is up to 0.1 eV per atom above the lowest, with another gap and another ranking of the magnetic orders.", "The moments on uranium are the spins alone, without the orbital moment, which opposes the spin and is usually as large or larger. The real moments on uranium, and their order, may be quite different, or they may vanish.", "Uranium has no stable isotope, so this crystal is radioactive.", "r²SCAN+rVV10 can choose the wrong magnetic order, or give one to a crystal that really has none."], "caution": "Some of these results are doubtful; see the notes after them.", "structure": {"cell": {"a": 7.114, "b": 12.321, "c": 8.231, "beta": 106.79}, "sites": [["Rb", "2a", 0, 0, 0], ["Rb", "4g", 0, 0.3371, 0], ["Sc", "4h", 0, 0.1671, 0.5], ["U", "2d", 0, 0.5, 0.5], ["Se", "4i", 0.2127, 0, 0.6912], ["Se", "8j", 0.2399, 0.3245, 0.6928]], "relaxed_in": "r²SCAN+rVV10", "before_relaxation": {"source": "a calculated one from the Alexandria database", "space_group": "C2/m", "cell": {"a": 7.148, "b": 12.381, "c": 8.317, "beta": 106.67}, "sites": [["Rb", "2a", 0, 0, 0], ["Rb", "4g", 0, 0.3351, 0], ["Sc", "4h", 0, 0.1667, 0.5], ["U", "2d", 0, 0.5, 0.5], ["Se", "4i", 0.2177, 0, 0.6898], ["Se", "8j", 0.2362, 0.3272, 0.6902]]}}, "values": {"formation_energy_eV_per_atom": -1.772, "energy_above_hull_meV_per_atom": 12, "cohesive_energy_eV_per_atom": 4.53, "band_gap_eV": 0.06, "gap_is_direct": false, "least_direct_gap_eV": 0.15, "density_g_per_cm3": 5.09, "volume_Å3_per_atom": 28.78, "magnetic_order": "ferromagnetic", "kind_of_order_is_decided_in_this_method": false, "net_moment_μB_per_formula_unit": 3.0, "dimensions_of_bonding": 3, "is_polar": false, "nearest_neighbours_Å": {"Sc–Se": 2.76, "U–Se": 2.92, "Rb–Se": 3.31}, "neighbours": {"Rb1": "6 Se (2 at 3.31 and 4 at 3.43 Å)", "Rb2": "6 Se (2 at 3.33, 2 at 3.42 and 2 at 3.44 Å)", "Sc": "6 Se (4 at 2.76 and 2 at 2.77 Å) [ScSe₆ octahedron, angles 84 to 93°]", "U": "6 Se at 2.92 Å [USe₆ octahedron, angles 84 to 96°]", "Se1": "2 Sc at 2.76 Å, 1 U at 2.92 Å and 3 Rb (1 at 3.31 and 2 at 3.42 Å)", "Se2": "2 Sc at 2.76 and 2.77 Å, 1 U at 2.92 Å and 3 Rb (1 at 3.33, 1 at 3.43 and 1 at 3.44 Å)"}, "lowest_mixture_of_other_formulas": [{"formula": "RbScSe2", "space_group": "R-3m", "share_of_atoms": 0.667, "formation_energy_eV_per_atom": -1.867, "structure_is_by_analogy": true}, {"formula": "RbUSe2", "space_group": "R-3m", "share_of_atoms": 0.333, "formation_energy_eV_per_atom": -1.616, "structure_is_from": "Alexandria"}], "energy_above_that_mixture_meV_per_atom": 12}, "notes_on_the_results": {"notes": ["Through its 6 Se, Sc shares edges with 3 Sc and 3 U. Through its 6 Se, U shares edges with 6 Sc. That count leaves out Rb.", "The magnetic order is undecided, since the lowest states are too close to rank with confidence.", "The gap depends on the order: in r²SCAN+rVV10 and on the same k-points, another state, with opposed spins and no net moment, has a gap of 0.28 eV.", "The band gap is indirect, from a point near k = (0.33, 1, −0.42) to the zone-boundary point k = (0, 1, 0). Both edges of the gap belong to the majority spin. The least direct gap within one spin lies at the zone-boundary point k = (0, 1, 0). r²SCAN puts the filled 5f levels of uranium too high and the empty ones too low, so the real gap may be much wider than r²SCAN's. Here k is in the reciprocal axes of the conventional cell.", "Its bands and formation energy have no values with spin–orbit coupling, since the further runs for that didn't find the crystal's gap again, even without the coupling. In r²SCAN+rVV10 their gaps are none with it and 0.15 eV without it, on their own k-mesh."]}, "run_times": {"relaxation_and_ground_state": ["The learned potential PET-OMat, first guess at the structure, which DFT may not use (12 atoms): 8 s on 4 vCPUs (Intel Xeon).", "r²SCAN+rVV10 single point (12 atoms, 24 k-points, spin-polarised): 2.0 min on 4 vCPUs (Intel Xeon).", "r²SCAN+rVV10 single point, 8 runs (spin-polarised): from 22 s (12 atoms, 63 k-points, light settings) to 7.3 min (12 atoms, 128 k-points) on 16 vCPUs, summing to 28 min.", "r²SCAN+rVV10 relaxation (12 atoms, 108 k-points, spin-polarised, 6 steps): 7.4 min on 16 vCPUs (Intel Xeon).", "r²SCAN+rVV10 single point (12 atoms, 63 k-points, light settings): 19 s on 4 vCPUs (Intel Xeon).", "r²SCAN+rVV10 single point, 5 runs (spin-polarised): from 51 s (24 atoms, 32 k-points, light settings) to 7.5 min (24 atoms, 96 k-points) on 16 vCPUs, summing to 20 min.", "r²SCAN+rVV10 single point with band energies, 3 runs (12 atoms, spin-polarised): from 97 s (192 k-points, bands at 34 k-points) to 2.7 min (100 k-points, bands at 16 k-points) on 16 vCPUs, summing to 6.9 min.", "r²SCAN+rVV10+SOC single point with band energies (12 atoms, 100 k-points, bands at 16 k-points): 36 min on 16 vCPUs (Intel Xeon).", "Together these used 26 vCPU-hours."]}}